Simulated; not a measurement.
{"formula": "BaIn2As2", "space_group": "R-3m", "property": "Bader charges", "method": {"name": "r²SCAN+rVV10, with Bader's analysis of the density", "program": "our DFT code", "known_error": "In our tests on over 100 crystals, our DFT code's and VASP's mean charges of an element differed by 0.01 e in the median, and by about 0.3 e at most, in perchlorates, where our DFT code's match a calculation with all the electrons."}, "notes": ["A Bader charge is not an oxidation state: in a salt it's usually smaller, and in an alloy it also counts how the atoms share the space.", "Our own script averages the atoms' charges, and gives any maximum of the density on a bond between two like atoms of a non-metal or metalloid to those atoms.", "Electrons between the atoms, as in an electride, count as an atom's unless the density has a maximum there."], "caution": "The crystal's structure or ground state is in some doubt; see the notes after the results.", "values": {"mean_charges_e": {"Ba": 1.3, "In": 0.56, "As": -1.21}, "mean_basin_volumes_Å3": {"Ba": 27.4, "In": 27.1, "As": 33.8}}, "structure": {"cell": {"a": 4.31, "c": 27.83}, "sites": [["Ba", "3a", 0, 0, 0], ["In", "6c", 0, 0, 0.4501], ["As", "6c", 0, 0, 0.2568]], "relaxed_in": "r²SCAN+rVV10", "starting_structure": "a calculated one from the Alexandria database"}, "ground_state": {"method": "r²SCAN+rVV10", "program": "our DFT code", "energy_above_hull_meV_per_atom": 6, "magnetic_order": "none"}, "notes_on_the_results": {"notes": ["The remaining notes are on the crystal's structure and ground state.", "The crystal lies 6 meV per atom above another structure of this formula, one built by analogy with a form of BaIn₂P₂, in space group P2_1/m.", "The ground state's bands, in r²SCAN+rVV10, touch or overlap only slightly, and that functional can close a real gap."]}, "run_times": {"this_property": ["Our DFT code, r²SCAN+rVV10 single point with Bader charges (5 atoms, 338 k-points): 11 s on 4 vCPUs (AMD EPYC)."]}}